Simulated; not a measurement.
{"formula": "Mn3CoAs2", "space_group": "P-4m2", "property": "relaxed structure and formation energy", "method": {"name": "r²SCAN", "program": "dft", "known_error": "On magnetic metals in our tests, it missed measured formation enthalpies by 0.08 eV per atom and volumes by 2% on average. Its competing phases and elements may have used any of our builds. Put on one zero, their energies agreed within 0.13 meV per atom in nine of ten, but about one magnetic run in fifty ended in another state."}, "notes": ["A learned potential took the relaxation's first steps, and DFT finished it. No distortion of lower symmetry was looked for, except any that an order of spins or orbitals brings, so the crystal may be unstable against one.", "The hull is built from a list of measured and predicted phases of these elements, in the same method. Most of those were relaxed by a learned potential and then loosely by DFT, which in a few left the potential's cell as it was.", "In our tests the cohesive energies of 22 transition metals missed by 0.4 eV per atom on average, and a compound carries its elements' errors in proportion.", "The states at the Fermi level are averaged over about 0.1 eV.", "A label such as Mn1 counts that element's sites, in the structure's order.", "Our list of phases has no other structure of this formula, so none was compared.", "The relaxed crystal is itself among the listed phases, one from the Materials Project.", "r²SCAN puts the magnetic metals Cr, Fe and Co too low in energy beside many of their compounds, so one that has been made can seem unstable, most of all where that element is among its competing phases. In our tests, the formation energies of CoSb, Co₂P, Zr₂Co, HfCo₂, FeGe, FeSi and Cr₃Si lay about 0.1 to 0.2 eV per atom above measured ones, but those of Pt's alloys with Cr or Fe (CrPt₃, FePt, FePt₃ and Fe₃Pt) lay about as far below.", "r²SCAN can give a metal moments that are too large, or that the real one lacks, and can choose the wrong order.", "r²SCAN's large moments on Mn made several metals' volumes over 5% too large in our tests."], "structure": {"cell": {"a": 3.781, "c": 6.252}, "sites": [["Mn", "1a", 0, 0, 0], ["Mn", "2g", 0, 0.5, 0.3294], ["Co", "1b", 0.5, 0.5, 0], ["As", "2g", 0, 0.5, 0.736]], "relaxed_in": "r²SCAN", "before_relaxation": {"source": "a calculated one from the Alexandria database", "space_group": "P-4m2", "cell": {"a": 3.598, "c": 6.185}, "sites": [["Mn", "1a", 0, 0, 0], ["Mn", "2g", 0, 0.5, 0.3443], ["Co", "1b", 0.5, 0.5, 0], ["As", "2g", 0, 0.5, 0.7391]]}}, "values": {"formation_energy_eV_per_atom": -0.354, "energy_above_hull_meV_per_atom": 16, "cohesive_energy_eV_per_atom": 3.71, "band_gap_eV": 0.0, "states_at_fermi_level_per_eV_per_atom": 0.29, "unenhanced_sommerfeld_coefficient_mJ_per_K2_per_mol_of_atoms": 0.68, "density_g_per_cm3": 6.94, "volume_Å3_per_atom": 14.9, "magnetic_order": "antiferromagnetic", "kind_of_order_is_decided_in_this_method": true, "net_moment_μB_per_formula_unit": 0.0, "dimensions_of_bonding": 3, "is_polar": false, "nearest_neighbours_Å": {"Co–As": 2.51, "Mn–As": 2.51}, "neighbours": {"Mn1": "4 As at 2.51 Å, 4 Co at 2.67 Å and 4 Mn at 2.80 Å [MnAs₄ tetrahedron, angles 98 to 116°]", "Mn2": "5 As (1 at 2.54 and 4 at 2.70 Å), 2 Mn at 2.80 Å and 2 Co at 2.80 Å", "Co": "4 As at 2.51 Å and 8 Mn (4 at 2.67 and 4 at 2.80 Å) [CoAs₄ tetrahedron, angles 98 to 116°]", "As": "7 Mn (2 at 2.51, 1 at 2.54 and 4 at 2.70 Å) and 2 Co at 2.51 Å"}, "shortest_distances_of_other_pairs_Å": {"Co–Co": 3.78}, "lowest_mixture_of_other_formulas": [{"formula": "Mn3As2", "space_group": "Ibam", "share_of_atoms": 0.625, "formation_energy_eV_per_atom": -0.43, "structure_is_from": "our own calculations"}, {"formula": "MnCoAs", "space_group": "P4/nmm", "share_of_atoms": 0.25, "formation_energy_eV_per_atom": -0.332, "structure_is_by_analogy": true}, {"formula": "MnCo2", "space_group": "Cmmm", "share_of_atoms": 0.125, "formation_energy_eV_per_atom": -0.151, "structure_is_from": "our own calculations"}], "energy_above_that_mixture_meV_per_atom": 16}, "notes_on_the_results": {"notes": ["Through its 4 As, Mn1 shares edges with 4 Mn and 4 Co, and corners with 16 Mn (Mn–As–Mn 98 to 131°). Through its 5 As, Mn2 shares edges with 10 Mn and 2 Co, and corners with 10 Mn (Mn–As–Mn 129 to 163°) and 6 Co. Through its 4 As, Co shares edges with 8 Mn, and corners with 12 Mn and 4 Co (Co–As–Co 98°).", "The formation energy is relative to antiferromagnetic δ-Mn (lower in r²SCAN than its usual form), ferromagnetic fcc Co (lower in r²SCAN than its usual form) and black As (not its usual form).", "Its electrons could fill whole bands, but these overlap the next by at least 1.29 eV."]}, "run_times": {"relaxation_and_ground_state": ["The learned potential PET-OMat, first guess at the structure, which DFT may not use (6 atoms): 10 s on 4 vCPUs (AMD EPYC).", "r²SCAN single point, 12 runs (spin-polarised): from 11 s (6 atoms, 128 k-points) to 30 s (6 atoms, 968 k-points) on 4 vCPUs (AMD EPYC), summing to 3.5 min.", "r²SCAN single point, 3 runs (12 atoms, spin-polarised): from 12 s (256 k-points, light settings) to 14 s (243 k-points, light settings) on 16 vCPUs (AMD EPYC), summing to 39 s.", "r²SCAN relaxation, 3 runs (spin-polarised): from 13 s (6 atoms, 486 k-points, 7 steps) to 37 s (12 atoms, 196 k-points, 8 steps) on 16 vCPUs (AMD EPYC), summing to 64 s.", "r²SCAN relaxation (6 atoms, 392 k-points, spin-polarised, 5 steps): 29 s on 4 vCPUs (AMD EPYC).", "r²SCAN single point with band energies (12 atoms, 486 k-points, bands at 126 k-points, spin-polarised): 30 s on 16 vCPUs (AMD EPYC).", "Together these used 52 vCPU-minutes."]}}